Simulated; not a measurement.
{"formula": "Ta6Mo5Sb", "space_group": "Immm", "property": "orbital make-up of the electronic states", "method": {"name": "r²SCAN, with Löwdin's projections of the states", "program": "our DFT code", "known_error": "In our tests on 61 crystals, our DFT code and VASP agreed within 0.05 eV on a centre and 1 point on a share nine times in ten, but another choice of orbitals often changes a share by 10 to 60% of itself, and typically moves a centre by 0.1 eV, or by 0.3 for an early metal's d and 0.7 for a metal's p."}, "notes": ["Our DFT code projects the states on free atoms' orbitals, made orthogonal by Löwdin's method, and our own script averages over energy, so counts and shares are approximate.", "A shell's centre is the mean energy of the middle 80% of its filled states, over all its element's atoms, and its marks are the means around their 10% and 90% points. Its count includes its share of the bonds, so a formally empty shell has one too.", "Energies are from the Fermi level, and states are counted down to −17 eV. A shell may have gaps between its marks, so its centre is a mean and needn't be a level. Weight in a distant band can pull a mark far out, and the centre too.", "Densities of states are of both spins, and are converged to about 5%, except beside narrow peaks and in dips. Those at the Fermi level are averaged over about 0.1 eV, so beside a steep edge they take in its tail.", "The rest of the states lies in shells that aren't named, such as most elements' outer s, or in no orbital, as between the atoms. Most metals' empty p shells aren't projected on, so their neighbours' counts and shares take in part of that weight.", "These states are calculated without spin–orbit coupling, which would split Sb 5p and Ta 5d."], "values": {"filled_shells": {"Ta 5d": {"electrons_per_atom": 3.9, "centre_eV": -2.31, "lower_mark_eV": -4.5, "upper_mark_eV": -0.6}, "Mo 4d": {"electrons_per_atom": 5.3, "centre_eV": -2.15, "lower_mark_eV": -4.1, "upper_mark_eV": -0.6}, "Sb 5s": {"electrons_per_atom": 1.4, "centre_eV": -11.1, "lower_mark_eV": -11.6, "upper_mark_eV": -5.3}, "Sb 5p": {"electrons_per_atom": 3.4, "centre_eV": -4.85, "lower_mark_eV": -6.5, "upper_mark_eV": -1.7}}, "states_at_the_fermi_level_per_eV_per_atom": 0.46, "mean_states_per_eV_per_atom_in_ranges_from_the_fermi_level": {"−1.5 to 0 eV": 0.99, "−0.3 to 0 eV": 0.6, "0 to 0.3 eV": 0.37, "0 to 1.5 eV": 0.5}, "shares_at_the_fermi_level_percent": {"Mo 4d": 38, "Ta 5d": 35, "Sb 5p": 4, "the rest": 22}, "states_at_the_fermi_level_per_eV_per_atom_of_its_element": {"Ta 5d": 0.32, "Mo 4d": 0.42, "Sb 5s": 0.022, "Sb 5p": 0.24}}, "structure": {"cell": {"a": 4.586, "b": 6.531, "c": 13.717}, "sites": [["Ta", "4g", 0, 0.232, 0], ["Ta", "8l", 0, 0.256, 0.3284], ["Mo", "2b", 0, 0.5, 0.5], ["Mo", "4i", 0, 0, 0.1686], ["Mo", "4j", 0.5, 0, 0.3389], ["Sb", "2c", 0.5, 0.5, 0]], "relaxed_in": "r²SCAN", "starting_structure": "a calculated one from the Alexandria database"}, "ground_state": {"method": "r²SCAN", "program": "our DFT code", "energy_above_hull_meV_per_atom": 44, "magnetic_order": "none"}, "notes_on_the_results": {"notes": ["Within 1.5 eV of the Fermi level the density of states, per eV and atom and averaged over about 0.1 eV, is highest (1.28) at −1.05 eV. Within 1.5 eV of the Fermi level it is lowest (0.31) at +0.75 eV."]}, "run_times": {"this_property": ["Our DFT code, r²SCAN single point with density of states (12 atoms, 8×8×8 k-mesh, 15×15×15 k-mesh for the density of states): 37 s on 16 vCPUs (AMD EPYC)."]}}